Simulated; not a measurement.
{"material": "A free film of antipolar orthorhombic (Pbca) ZrO2 with (010) faces, 6 layers of cations thick, at its crystal's own lattice, with 5 × (H2O taken up) on each face of the cell", "series": ["A free film of antipolar orthorhombic (Pbca) ZrO2 with (010) faces, 6 layers of cations thick, at its crystal's own lattice, with both faces ended alike. What changes is the ending.", "A free film of a compound in the phase antipolar orthorhombic (Pbca) with (010) faces, 6 layers of cations thick, at its crystal's own lattice, with 5 × (H2O taken up) on each face of the cell. What changes is the compound.", "A free film of antipolar orthorhombic (Pbca) ZrO2 with (010) faces, 6 layers of cations thick, at its crystal's own lattice, with n × (H2O taken up) on each face of the cell. What changes is the number n."], "method": "Plane-wave PAW DFT in VASP 6.6.1, with static nuclei and a 600 eV cutoff, on a neutral periodic film of Zr24O58H20 with 14 Å of vacuum and a dipole correction. It was cut from the crystal's r²SCAN+rVV10 structure (indexed on a cell of 10.068, 5.263 and 5.085 Å at 90.0°, 90.0° and 90.0°), with a face of 5.085 × 10.068 Å at 90.0°. Energies are on a 2×1 k-mesh that is shifted off Γ. Levels are on a 2×2 one with Γ, which can miss a band's edge, and so are HSE06's energies, as differences from r²SCAN+rVV10's. One-shot HSE06 is HSE06's energy and levels on r²SCAN+rVV10's orbitals, without self-consistency. There is no vibrational energy, substrate or electrode. The learned potential PET-MAD, with an electrostatic term of ours, relaxed 2675 arrangements of a face on 4 cuts of the crystal, with the inside held, and then 112 whole films. It also relaxed 2 starts made from the forms that like films take at another thickness or strain, in a smaller cell or in a like compound. With steps from PET-MAD, r²SCAN+rVV10 relaxed 7 structures, and this is the lowest that keeps the phase. The others ended +0.01, +0.03, +0.06, +0.17, +0.21 and +0.44 eV from it. No larger cell was searched, and no other phase unless this film or a like one fell into it. Every atom was free, with no symmetry. The other functionals' values are single points on that structure and on its crystal's. By our own marks, a film keeps its phase if at most a twentieth of its middle layers' bonds break, as few are new, and as vectors they lie within 0.35 Å of the crystal's on average. A bond that moves by over 1.2 Å counts as broken.", "known_errors": ["r²SCAN+rVV10's adsorption energies of water, with no vibrations, against 10 heats measured on oxides' powders: 39% off on average (our mark is 25%), and 10 are too large in size; the changes between them are 59% off (mark 50%), and 26 of 33 go the right way. This missed our marks.", "r²SCAN+rVV10's adsorption energies of water and ammonia, with no vibrations, against 6 from thermal desorption off single faces of TiO2 and MgO: 24% off on average (our mark is 25%), and 5 are too large in size; the changes between them are 40% off (mark 50%), and 6 of 6 go the right way. This met our marks.", "r²SCAN+rVV10's surface energies with water, against 7 measured on powders: 62% off on average (our mark is 25%), and 0 are too large in size; the changes between them are 92% off (mark 50%), and 13 of 17 go the right way. This missed our marks.", "The crystals' ionisation energies in HSE06, one-shot or self-consistent, against 9 from photoemission on oxides and GaN: 7% off on average (our mark is 10%), and 3 are too large in size; the changes between them are 71% off (mark 50%), and 24 of 27 go the right way. This missed our marks.", "A search with twice the effort, from another seed, found a lower form, by over 0.02 J/m², in 3 of 34 films with an ending or moved ions that keep their phase. The largest gain was 0.09 J/m², or 8% of their mean surface energy.", "The records give the forms so found, but a film with no such start may have missed as much.", "With hydrogen on the faces, the levels depend on which of several nearly tied arrangements is lowest. In 33 of our first 94 watered films with several forms, those within 0.1 eV of each other differed by over 0.5 eV in the vacuum's step, and by up to 1.9 eV, or 30% of an ionisation energy.", "In PBEsol, Quantum ESPRESSO's energies for each area differ from VASP's by 1.1% on average, in 82 of our bare films.", "On average over the 319 of our bare ZrO2 films that had both, one-shot HSE06 differs from self-consistent HSE06 by 0.2% in the energy for each area, +0.05 eV (+0.6%) in the ionisation energy and +0.12 eV (+2.4%) in the gap."], "doubts": ["Some of these results are doubtful; see the notes after them."], "thickness_at_the_crystal's_density_nm": 1.58, "r²SCAN+rVV10_phase": "Of the 84 bonds that its middle has as cut, it has broken 0, and it has made 0 new. As vectors they lie 0.01 Å from the crystal's. The coordination there is 6.8. So it keeps its phase.", "energies": {"about": "The film's energy over that of its crystal and the gases, for the area of its two faces, so it's their mean. The cell takes up 10 H2O, as free molecules at 0 K.", "surface_energy_J_per_m2": {"r²SCAN+rVV10": -0.274, "r²SCAN": -0.279, "PBEsol": -0.306, "LDA": -0.705, "one-shot HSE06": -0.118}, "the_compound's_usual_phase": "monoclinic (P2₁/c)", "the_film's_energy_over_that_phase's_crystal_and_the_gases_meV_per_cation": {"r²SCAN+rVV10": -51.8, "r²SCAN": -34.5, "PBEsol": -40.3, "LDA": -161.3, "one-shot HSE06": 23.0}, "its_own_crystal's_part_of_that_meV_per_cation": {"r²SCAN+rVV10": 21.0, "r²SCAN": 39.8, "PBEsol": 41.0, "LDA": 26.4, "one-shot HSE06": 54.5}, "coverage": "9.77 × (H2O taken up) per nm²", "energy_of_the_change_from_the_bare_film_eV": {"for": "each (H2O taken up)", "r²SCAN+rVV10": -1.437, "r²SCAN": -1.278, "PBEsol": -1.202, "LDA": -1.6, "one-shot HSE06": -1.063, "methods_agree_on_the_sign": "yes"}}, "r²SCAN+rVV10_stress": {"about": "The film's stress beyond its crystal's, as the mean of its two faces. It's positive where a face would shrink, and x is along the cell's first axis.", "surface_stress_N_per_m": {"xx": -2.15, "yy": -0.3, "xy": 0.05}}, "levels_eV": {"the_top's_vacuum_over_the_bottom's": {"r²SCAN+rVV10": -0.01, "r²SCAN": -0.01, "PBEsol": -0.01, "LDA": -0.01}, "about_the_edges": "Against the vacuum beside each face. The film's own edges are its last filled and first empty levels, wherever in the film they lie. The crystal's edges are those of the bulk, placed by the mean potential at the middle layers' cations, so they leave out surface states and confinement.", "the_film's_own_edges": {"r²SCAN+rVV10": {"top": {"ionisation_energy": 6.62, "electron_affinity": 2.23}, "bottom": {"ionisation_energy": 6.63, "electron_affinity": 2.24}, "gap": 4.39}, "one-shot HSE06": {"top": {"ionisation_energy": 7.39, "electron_affinity": 1.77}, "bottom": {"ionisation_energy": 7.4, "electron_affinity": 1.78}, "gap": 5.62}}, "the_crystal's_edges": {"r²SCAN+rVV10": {"top": {"ionisation_energy": 6.63, "electron_affinity": 2.27}, "bottom": {"ionisation_energy": 6.63, "electron_affinity": 2.28}, "gap": 4.36}, "one-shot HSE06": {"top": {"ionisation_energy": 7.38, "electron_affinity": 1.8}, "bottom": {"ionisation_energy": 7.38, "electron_affinity": 1.81}, "gap": 5.57}}, "change_in_the_crystal's_ionisation_energy_from_the_bare_film_as_the_faces'_mean": {"r²SCAN+rVV10": -2.3, "one-shot HSE06": -2.3, "methods_agree_on_the_sign": "yes"}}, "r²SCAN+rVV10_structure": {"about": "Coordinations are Hoppe's effective ones, with their weighted bond lengths. An anion's charge is Bader's, with its hydrogens'. A face's anions are those down to 1.2 Å under its outer layer of cations.", "space_group_within_0.05_A": "Pc", "its_cut_leaves_two_like_faces": true, "the_crystal": {"coordination": 6.8, "bond_A": 2.151, "bader_charge_e": 2.68, "anions": ["8 O on 3 cations at 2.12 Å, -1.33 e", "8 O on 4 cations at 2.19 Å, -1.35 e"]}, "layers_of_cations_from_the_top": {"coordination": [6.8, 6.8, 6.8, 6.8, 6.8, 6.8], "bond_A": [2.146, 2.151, 2.151, 2.151, 2.151, 2.146], "bader_charge_e": [2.7, 2.68, 2.68, 2.68, 2.68, 2.7]}, "spacings_between_them_A": [2.648, 2.631, 2.632, 2.631, 2.648], "their_changes_from_the_crystal's_percent": [0.6, 0.0, 0.0, 0.0, 0.7], "each_face's_anions_and_any_foreign_ones_inside": {"top": ["2 O on 3 cations at 2.12 Å, -1.33 e", "2 OH on 1 cation at 2.08 Å, -0.69 e", "6 OH on 2 cations at 2.17 Å, -0.68 e", "1 OH2 on 0 cations, -0.01 e"], "bottom": ["2 O on 3 cations at 2.12 Å, -1.33 e", "2 OH on 1 cation at 2.08 Å, -0.69 e", "6 OH on 2 cations at 2.17 Å, -0.68 e", "1 OH2 on 0 cations, -0.01 e"]}, "cell_A": [[5.085, 0.0, 0.0], [0.0, 10.068, 0.0], [0.0, 0.0, 33.8]], "fractional_positions": {"H": "0.5114 0.8196 0.7923; 0.3438 0.3233 0.7790; 0.6110 0.9470 0.7742; 0.0351 0.8099 0.7717; 0.9902 0.0377 0.7570; 0.6415 0.4927 0.7514; 0.3872 0.1178 0.7438; 0.1239 0.6104 0.7436; 0.8761 0.2842 0.7411; 0.6734 0.8048 0.7402; 0.1727 0.8050 0.2592; 0.3734 0.2852 0.2583; 0.6236 0.6104 0.2558; 0.8865 0.1178 0.2555; 0.1394 0.4937 0.2477; 0.4903 0.0383 0.2423; 0.5339 0.8096 0.2277; 0.1103 0.9464 0.2250; 0.8411 0.3237 0.2203; 0.0073 0.8186 0.2077", "O": "0.6737 0.8698 0.7896; 0.1884 0.7880 0.7560; 0.2924 0.2791 0.7550; 0.4915 0.0412 0.7346; 0.0136 0.5384 0.7331; 0.5173 0.5187 0.7314; 0.9922 0.0229 0.7290; 0.8560 0.2930 0.7127; 0.6379 0.7937 0.7118; 0.3652 0.2134 0.6746; 0.1322 0.7127 0.6742; 0.5001 0.4783 0.6573; 0.9960 0.9764 0.6573; 0.0042 0.4749 0.6539; 0.4922 0.9763 0.6537; 0.8650 0.2102 0.6359; 0.6316 0.7098 0.6356; 0.3681 0.2906 0.5968; 0.1284 0.7906 0.5966; 0.9964 0.5232 0.5795; 0.4999 0.0233 0.5795; 0.9998 0.0237 0.5759; 0.4967 0.5233 0.5758; 0.8678 0.2911 0.5580; 0.6288 0.7913 0.5579; 0.1288 0.7103 0.5192; 0.3677 0.2104 0.5191; 0.9958 0.9783 0.5015; 0.5007 0.4781 0.5014; 0.0006 0.4781 0.4979; 0.4959 0.9783 0.4979; 0.8677 0.2104 0.4802; 0.6288 0.7103 0.4802; 0.1287 0.7914 0.4415; 0.3676 0.2912 0.4413; 0.9966 0.5234 0.4236; 0.4996 0.0237 0.4235; 0.9996 0.0234 0.4199; 0.4963 0.5233 0.4199; 0.6282 0.7907 0.4027; 0.8680 0.2907 0.4025; 0.1314 0.7099 0.3638; 0.3645 0.2103 0.3634; 0.9916 0.9765 0.3457; 0.5041 0.4751 0.3455; 0.4954 0.9766 0.3420; 0.0000 0.4784 0.3420; 0.6318 0.7129 0.3252; 0.8645 0.2136 0.3248; 0.1371 0.7939 0.2876; 0.3553 0.2934 0.2867; 0.4914 0.0230 0.2703; 0.0165 0.5193 0.2680; 0.5131 0.5385 0.2662; 0.9908 0.0413 0.2648; 0.7923 0.2794 0.2443; 0.6875 0.7880 0.2434; 0.1707 0.8684 0.2099", "Zr": "0.2476 0.8832 0.7025; 0.2531 0.3857 0.7022; 0.7610 0.6099 0.6874; 0.7352 0.1089 0.6872; 0.2422 0.1164 0.6220; 0.2537 0.6165 0.6218; 0.7526 0.8846 0.6110; 0.7440 0.3846 0.6110; 0.2517 0.8854 0.5439; 0.2449 0.3853 0.5439; 0.7438 0.1161 0.5334; 0.7526 0.6162 0.5333; 0.2525 0.6163 0.4661; 0.2437 0.1161 0.4660; 0.7448 0.3852 0.4554; 0.7516 0.8854 0.4554; 0.2439 0.3848 0.3883; 0.2522 0.8847 0.3883; 0.7535 0.6166 0.3776; 0.7418 0.1165 0.3774; 0.2345 0.1091 0.3121; 0.2608 0.6101 0.3120; 0.7528 0.3858 0.2971; 0.7468 0.8834 0.2969"}}, "notes_on_the_results": {"doubts": ["The bare film that its change counts from is only metastable, 0.05 J/m² over one that has left the phase, in r²SCAN+rVV10.", "Some of its molecules are on no cation, and can turn at little cost, so its levels and the vacuum's step are those of just one of many nearly tied arrangements."]}, "run_times": ["a crystal's r²SCAN+rVV10 relaxation in VASP, with steps from PET-MAD, 2 runs (12 to 24 atoms): 274 to 554 s each on 16 vCPUs (AMD EPYC).", "a search of the faces with the learned potential PET-MAD, 12 runs (72 to 102 atoms): 163 to 2,816 s each on 16 vCPUs (AMD EPYC, Intel Xeon).", "a film's r²SCAN+rVV10 relaxation in VASP, with steps from PET-MAD, 4 runs (72 atoms): 722 to 1,096 s each on 16 vCPUs (AMD EPYC).", "a film's r²SCAN+rVV10 relaxation in VASP, with steps from PET-MAD, 7 runs (102 atoms): 516 to 1,325 s each on 32 vCPUs (AMD EPYC, Intel Xeon).", "relaxations with the learned potential PET-MAD, 6 runs (72 to 102 atoms): 53 to 83 s each on 8 vCPUs (AMD EPYC, Intel Xeon).", "a film's single points in VASP, in r²SCAN+rVV10, r²SCAN, PBEsol and the LDA, with Bader's charges by critic2 (102 atoms): 1,643 s on 32 vCPUs (AMD EPYC).", "a film's one-shot HSE06 single point in VASP, after one in r²SCAN+rVV10, 2 runs (72 to 102 atoms): 1,713 to 2,196 s each on 32 vCPUs (AMD EPYC, Intel Xeon).", "a crystal's single points in VASP, in r²SCAN+rVV10, r²SCAN, PBEsol and the LDA, with Bader's charges by critic2 (24 atoms): 484 s on 8 vCPUs (AMD EPYC).", "a crystal's one-shot HSE06 single point in VASP, after one in r²SCAN+rVV10, 2 runs (24 atoms): 330 to 355 s each on 16 vCPUs (AMD EPYC).", "a crystal's single points in VASP, in r²SCAN+rVV10, r²SCAN, PBEsol and the LDA, with Bader's charges by critic2, 2 runs (12 to 24 atoms): 179 to 523 s each on 16 vCPUs (AMD EPYC).", "a crystal's one-shot HSE06 single point in VASP, after one in r²SCAN+rVV10 (12 atoms): 197 s on 8 vCPUs (AMD EPYC).", "a film's single points in VASP, in r²SCAN+rVV10, r²SCAN, PBEsol and the LDA, with Bader's charges by critic2 (72 atoms): 2,414 s on 16 vCPUs (AMD EPYC).", "a molecule's r²SCAN+rVV10 relaxation in VASP, and its single points in the other functionals (3 atoms): 457 s on 16 vCPUs (AMD EPYC)."]}